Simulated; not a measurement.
{"property": "XPS core-level shifts at a defect", "host": "zinc-blende GaP", "formula": "GaP", "space_group": "F-43m", "defect": "S on a site of P next to a vacancy of Ga", "symbol": "S_P–v_Ga(-2)", "charge": -2, "series": ["Core-level shifts of S in zinc-blende GaP", "Core-level shifts of the host's atoms around a guest on a site of P next to a vacancy of Ga in zinc-blende GaP"], "method": "Every value is calculated by DFT, and not measured, in the plane-wave PAW program VASP 6.6.1. The cell has 216 sites, on a lattice from r²SCAN in our DFT code, with one mean-value k-point, a cutoff of 410 eV, a finer grid for the density than usual and the PAW files Ga_GW, P_GW and S_GW. The Ga that gets a hole has Ga_d_GW instead, whose d shell is in the valence, both with the hole and without, but not in the relaxation or the table of atoms. The start is the lowest state of this charge in an earlier search of many sites, shapes and spins, in r²SCAN and HSE06. Its relaxation is in the meta-GGA r²SCAN, as a closed shell. That state's bonds, charges and core levels are used to choose at most three atoms, within 5.5 Å of the defect. On that structure, r²SCAN, the screened hybrid HSE06 and the GGA PBEsol give each one's binding energy as the difference of two total energies (ΔSCF), without and with a whole core hole. Its electron leaves the cell, the valence electrons relax, and the atoms and the other core electrons are held. The hole has no spin, and there is no spin–orbit coupling. Such an energy holds a constant of the PAW file, so only its shift is given, from a reference in the same supercell. Our own code aligns each cell with the perfect one by its far atoms' core levels, and takes out the potential of a charged defect's images, as Kumagai and Oba's point charges (Phys. Rev. B 89, 195205) in the crystal's calculated static permittivity. Bader charges are from critic2, with the smooth valence density summed in the whole density's basins, so they can differ from all-electron ones. The warm-ups start from neutral atoms' density, which in a charged cell draws a harmless warning from VASP's mixer (BRMIX).", "definitions": "A positive shift is to a higher binding energy. It's that between two peaks of one sample, with one Fermi level, in the limit of few defects. A defect that moves the Fermi level also moves all the peaks together, which isn't counted. A charged defect's own potential is counted, with no screening by free carriers or by a nearby defect of the other sign. The initial-state part is from the Kohn–Sham core level in the ground state, and the screening part is the rest, which is negative where the electrons screen the hole better than at the reference. The final state is the one that an SCF with a closed shell reached, and there are no satellites, widths or intensities. Few atoms lie beside a dilute defect, so a shift doesn't show that its peak could be seen. A small v is a vacancy.", "lab_check": "This method missed its lab check, whose mark was a mean miss of 25%. On 36 shifts of a host's atom with one or two known bonds changed, r²SCAN's mean miss was 0.63 eV, or 56% of the measured shifts' mean size (59% in HSE06 and 52% in PBEsol). Of the 34 that were measured at 0.3 eV or more, it gave 33 the right sign and 1 almost no shift, but it gave the smaller shift of Si–H in silicon the wrong sign. All are lines of O, C, Si, Ge or As, so no metal's line was checked, and none was measured at a lone defect in a bulk crystal. They are of the same bond at a surface, at an interface or in a film, where its strain, screening and charge differ. Our shift was too large in 13 of the 14 where our defect was charged (mostly O–H), and too small in 15 of the 22 where it was neutral. On 6 shifts between two forms of a guest, mostly in heavily doped or implanted samples, r²SCAN's mean miss was 2.55 eV (89%), with every sign right. Most of that miss is from two shifts in SiO₂ between forms of opposite charge, which it made about 2.5 times too large.", "known_error": "In our tests in r²SCAN, a cell about twice as large moved 35 shifts at 16 charged defects by a mean 0.02 eV (1.5% of their mean size) and at most 0.08, and 12 shifts at 6 neutral ones by a mean 0.04 eV (6%) and at most 0.15, at a deep defect in silicon. A cutoff of 600 eV with harder PAW files for the light elements moved 20 shifts by a mean 0.01 eV (0.7%). Like atoms' core levels in the perfect cells differ by up to 0.04 eV, and mostly by under 0.01, so a shift of under 0.1 eV means little. Searching 61 defects again, with three times the random moves, found a lower state at 7 of their 183 stable charges (4%).", "notes": ["With one k-point, atoms that should be alike beside a deep defect in silicon can differ in their places and shifts, and the most shifted of them is the one given. This host has shown the same error.", "In our tests on a few gas molecules, the frozen core of this PAW file for S made S 2p shifts about 6% larger than all-electron ΔSCF's in PySCF.", "In our tests on a few gas molecules, the frozen core of this PAW file for P made P 2p shifts about 8% larger than all-electron ΔSCF's in PySCF."], "lines": [{"line": "S 2p", "atom": "S1", "which": "the defect's own S", "neighbours_in_r²SCAN": "3 Ga at 2.35 Å", "Bader_charge_in_r²SCAN_e": -0.81, "against": "the line of S_P(+1) in the same crystal", "shift_eV": {"r²SCAN": -1.44, "HSE06": -1.47, "PBEsol": -1.36}, "agreement_between_methods": "The three methods agree on the sign. They span 0.11 eV, or 8% of their mean size.", "parts_in_r²SCAN_eV": {"initial_state": -1.57, "screening": 0.13}, "alignment_and_images_included_in_r²SCAN_eV": -0.67, "reference_sites_in_r²SCAN": [{"neighbours": "4 Ga at 2.44 to 2.45 Å", "Bader_charge_e": -0.87}]}, {"line": "Ga 2p", "atom": "Ga7", "which": "the Ga whose bonds the defect changes most, or one of several such, which is on or near a site of its own, 2.3 Å from the nearest part of the defect", "neighbours_in_r²SCAN": "1 S at 2.35 Å and 3 P at 2.36 Å", "Bader_charge_in_r²SCAN_e": 0.88, "against": "the line of Ga in the perfect crystal", "shift_eV": {"r²SCAN": -0.22, "HSE06": -0.21, "PBEsol": -0.23}, "agreement_between_methods": "The three methods agree on the sign. They span 0.02 eV, or 9% of their mean size.", "parts_in_r²SCAN_eV": {"initial_state": -0.29, "screening": 0.07}, "alignment_and_images_included_in_r²SCAN_eV": -0.45, "reference_sites_in_r²SCAN": [{"neighbours": "4 P at 2.36 Å", "Bader_charge_e": 0.8}]}, {"line": "P 2p", "atom": "P3", "which": "the P whose bonds the defect changes most, or one of several such, which is on or near a site of its own, 2.1 Å from the nearest part of the defect", "neighbours_in_r²SCAN": "3 Ga at 2.31 to 2.32 Å", "Bader_charge_in_r²SCAN_e": -0.68, "against": "the line of P in the perfect crystal", "shift_eV": {"r²SCAN": -1.41, "HSE06": -1.43, "PBEsol": -1.29}, "agreement_between_methods": "The three methods agree on the sign. They span 0.14 eV, or 10% of their mean size.", "parts_in_r²SCAN_eV": {"initial_state": -1.42, "screening": 0.01}, "alignment_and_images_included_in_r²SCAN_eV": -0.46, "reference_sites_in_r²SCAN": [{"neighbours": "4 Ga at 2.36 Å", "Bader_charge_e": -0.8}]}], "structure_in_r²SCAN": {"shape": "One S lies on a 4-fold site of P, with 3 Ga at 2.35 Å. A 4-fold site of Ga is empty, 2.39 Å from the S.", "largest_force_eV_per_Å": 0.01, "triplet_above_the_closed_shell_at_this_structure_and_k_point_eV": 1.8, "references": {"S_P(+1)": "One S lies on a 4-fold site of P, with 4 Ga at 2.44 to 2.45 Å."}, "primitive_cell_Å": ["2.7260 -2.7260 0.0000", "-2.7260 0.0000 -2.7260", "2.7260 2.7260 0.0000"], "supercell_matrix": [[-3, -6, -3], [-3, 0, 3], [-3, 0, -3]], "nearest_image_Å": 16.4}, "run_times": ["r²SCAN relaxation in VASP, with core levels and a triplet's single point, 2 runs (215 to 216 atoms): 1,009 to 1,884 s each on 16 vCPUs (AMD EPYC).", "r²SCAN relaxation of the perfect cell in VASP, with core levels (216 atoms): 505 s on 16 vCPUs (AMD EPYC).", "r²SCAN single point in VASP, and its Bader charges in critic2, 3 runs (215 to 216 atoms): 823 to 1,056 s each on 16 vCPUs (AMD EPYC).", "r²SCAN single points without a core hole and with each, in VASP, from a semilocal warm-up, 5 runs (215 to 216 atoms): 912 to 1,913 s each on 16 vCPUs (AMD EPYC, Intel Xeon).", "HSE06 single point without a core hole, in VASP, from a semilocal warm-up, 5 runs (215 to 216 atoms): 1,605 to 2,144 s each on 16 vCPUs (AMD EPYC, Intel Xeon).", "HSE06 single point with a core hole, in VASP, from a semilocal warm-up, 6 runs (215 to 216 atoms): 1,549 to 2,580 s each on 16 vCPUs (AMD EPYC, Intel Xeon).", "PBEsol single points without a core hole and with each, in VASP, from a semilocal warm-up, 5 runs (215 to 216 atoms): 366 to 635 s each on 16 vCPUs (AMD EPYC, Intel Xeon).", "PBEsol single point without a core hole, in VASP, from a semilocal warm-up (216 atoms): 176 s on 16 vCPUs (Intel Xeon)."]}